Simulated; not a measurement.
{"formula": "MgNi5Sb", "space_group": "P4/mmm", "property": "orbital make-up of the electronic states", "method": {"name": "r²SCAN, with Löwdin's projections of the states", "program": "our DFT code", "known_error": "In our tests on 61 crystals, our DFT code and VASP agreed within 0.05 eV on a centre and 1 point on a share nine times in ten, but another choice of orbitals often changes a share by 10 to 60% of itself, and typically moves a centre by 0.1 eV, or by 0.3 for an early metal's d and 0.7 for a metal's p."}, "notes": ["Our DFT code projects the states on free atoms' orbitals, made orthogonal by Löwdin's method, and our own script averages over energy, so counts and shares are approximate.", "A shell's centre is the mean energy of the middle 80% of its filled states, over all its element's atoms, and its marks are the means around their 10% and 90% points. Its count includes its share of the bonds, so a formally empty shell has one too.", "Energies are from the Fermi level, and states are counted down to −12 eV, or −17 for Sb 5s and Sb 5p. A shell may have gaps between its marks, so its centre is a mean and needn't be a level. Weight in a distant band can pull a mark far out, and the centre too.", "Densities of states are of both spins, and are converged to about 5%, except beside narrow peaks and in dips. Those at the Fermi level are averaged over about 0.1 eV, so beside a steep edge they take in its tail.", "The rest of the states lies in shells that aren't named, such as most elements' outer s, or in no orbital, as between the atoms. Most metals' empty p shells aren't projected on, so their neighbours' counts and shares take in part of that weight.", "These states are calculated without spin–orbit coupling, which would split Sb 5p."], "caution": "The crystal's structure or ground state is in some doubt; see the notes after the results.", "structure": {"cell": {"a": 3.622, "c": 7.115}, "sites": [["Mg", "1a", 0, 0, 0], ["Ni", "1c", 0.5, 0.5, 0], ["Ni", "4i", 0, 0.5, 0.2509], ["Sb", "1d", 0.5, 0.5, 0.5]], "relaxed_in": "r²SCAN", "starting_structure": "a calculated one from the Open Quantum Materials Database"}, "values": {"filled_shells": {"Ni 3d": {"electrons_per_atom": 9.0, "centre_eV": -1.74, "lower_mark_eV": -3.3, "upper_mark_eV": -0.6}, "Sb 5s": {"electrons_per_atom": 1.6, "centre_eV": -10.27, "lower_mark_eV": -11.7, "upper_mark_eV": -4.7}, "Sb 5p": {"electrons_per_atom": 3.6, "centre_eV": -4.17, "lower_mark_eV": -6.3, "upper_mark_eV": -1.2}}, "states_at_the_fermi_level_per_eV_per_atom": 0.62, "mean_states_per_eV_per_atom_in_ranges_from_the_fermi_level": {"−1.5 to 0 eV": 2.12, "−0.3 to 0 eV": 0.58, "0 to 0.3 eV": 0.44, "0 to 1.5 eV": 0.44}, "shares_at_the_fermi_level_percent": {"Ni 3d": 83, "Sb 5p": 6, "Sb 5s": 1, "the rest": 10}, "states_at_the_fermi_level_per_eV_per_atom_of_its_element": {"Ni 3d": 0.72, "Sb 5s": 0.032, "Sb 5p": 0.26}}, "ground_state": {"method": "r²SCAN", "program": "our DFT code", "energy_above_hull_meV_per_atom": 163, "magnetic_order": "antiferromagnetic", "kind_of_order_is_decided_in_this_method": false}, "notes_on_the_results": {"notes": ["Within 1.5 eV of the Fermi level the density of states, per eV and atom and averaged over about 0.1 eV, is highest (3.56) at −1.10 eV. It stays above half of that from −2.08 to −0.53 eV, which reaches beyond those 1.5 eV. Within 1.5 eV of the Fermi level it is lowest (0.33) at +0.30 eV.", "The remaining notes are on the crystal's structure and ground state.", "The magnetic order is undecided, since the lowest states are too close to rank with confidence. DFT often gives a metal weak moments that the real one lacks, so this one's may not be real."]}, "run_times": {"this_property": ["Our DFT code, r²SCAN single point with density of states (14 atoms, 300 k-points, 1,620-point k-mesh for the density of states, spin-polarised): 36 s on 16 vCPUs (AMD EPYC)."]}}